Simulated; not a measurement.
{"reaction": "[Zn(H₂O)₆]²⁺ + C₂H₄O₇P₂⁴⁻ ⇌ [Zn(C₂H₄O₇P₂)(H₂O)₄]²⁻ + 2 H₂O", "what": "Binding of C₂H₄O₇P₂⁴⁻, to give Zn(II) with 1 × 1-hydroxyethane-1,1-diphosphonate, at a net charge of −2", "ligand": {"name": "1-hydroxyethane-1,1-diphosphonate", "as_a_neutral_molecule": "C₂H₈O₇P₂", "SMILES_without_its_movable_protons,_and_with_its_donors_numbered": "[O-:1]P([O-:2])(=[O:3])C(C)([O-:7])P([O-:4])([O-:5])=[O:6]"}, "about": "An equilibrium in water at 25 °C and infinite dilution, of the sort that decides what wet etches, cleans and polishes dissolve and keep in solution. A complex here has one central atom, and is given in its lowest form found, with whatever number of bound waters that has. Ions and ligands are crossed to fill series, so many of these species would really precipitate, polymerise or react further, or form too slowly to be seen, and none of that is considered.", "series": ["Binding of C₂H₄O₇P₂⁴⁻, to give M(II) with 1 × 1-hydroxyethane-1,1-diphosphonate, at a net charge of −2", "Binding of L, with a charge of −4, to give Zn(II) with 1 × L, at a net charge of −2", "Binding of C₂H₄O₇P₂⁴⁻, to give Zn(II) with n × 1-hydroxyethane-1,1-diphosphonate, at a net charge of +2 − 4n"], "method": {"solvent": "There are two models of the water, both inside a continuum. The fuller one gives each solute 12 explicit outer waters, beyond any that are bound to its centre. The other has no outer waters. The continuum has no hydrogen bonds, and hydrates small or highly charged ions too weakly, so without outer waters a reaction that neutralises charge is often too favourable by many powers of ten.", "structures": "The learned potential OrbMol-v2, with a cheap continuum and corrections from DFT, searched the number of bound waters, the donors, the protons' places, the shape and the conformation. The lowest forms were then relaxed in B3LYP-D4 by PySCF, in C-PCM water with SMD's radii, with def2-SVP on H to F, def2-TZVP on heavier atoms (less the main groups' f functions), and diffuse functions on N, chalcogens and halogens. They were ranked by their free energy in ωB97M-V, the main method, less 8 kJ/mol for each bound water, which is our estimate of its gain from outer waters. The lowest was given outer waters, as were any close second and any likely form with one or two more bound waters, which may last only among outer ones. The lowest of those was then taken, by that method and the potential's vibrations, or by DFT's own where those were in doubt. It's used in every method. The model with no outer waters uses the form from which that cluster was begun, which needn't be its own lowest. Except under its clusters, a species is described below as it is with no outer waters.", "outer_waters": "The learned potential searched about 250 arrangements of the outer waters on that form, and B3LYP-D4 relaxed the whole of the likeliest cluster in which the solute keeps its protons and ligands. Its vibrations are from one-sided differences of DFT's forces, less the potential's estimate of their anharmonic error. A solute X has the chemical potential of X(H₂O)₁₂, less that of (H₂O)₁₂ at a twelfth of the liquid's concentration. One minimum so stands for the liquid's many arrangements. Bound waters may come off as it relaxes, which leaves more than 12 outer ones, and those further ones are subtracted at water's own chemical potential. The solute's conformation isn't searched again among the waters, so it may keep an inner hydrogen bond that they would really open. A free ligand, or an ion with only water's ligands, usually has the mean of two or three independent searches. Any CCSD(T) value with outer waters is ωB97M-V's, plus what CCSD(T) changes in the reaction without them, in which each proton is for this counted as H₃O⁺ less H₂O. There is none if a species has another form among the waters.", "free_energies": "All methods share the terms for nuclear motion: a rigid rotor with B3LYP-D4's unscaled harmonic vibrations, from differences of its forces, with Grimme's free-rotor entropy for modes under about 100 cm⁻¹. Small imaginary wavenumbers, which waters' nearly free turns often give, count as real. The terms include the spin's multiplicity and the symmetry number, which for a complex and its clusters is that of its donors on the nearest ideal polyhedron, halved if it's chiral and its ligand isn't. A linear complex has the whole molecule's, if that is larger. Other forms, conformers and orbital degeneracy aren't counted. Solutes are at 1 mol/L, and water is the pure liquid.", "energies": "Final energies are single points by PySCF, in the def2-TZVPD basis with density fitting, in SMD's continuum of water at 25 °C, with SMD18's radii for Br and I and at least 2 Å for each metal. Elements past Kr have def2's scalar-relativistic core potentials, and there is no other relativity, no spin–orbit coupling and no counterpoise correction. The second continuum is C-PCM, with 1.2 times the van der Waals radii (1.32 Å for H, and at least 2.4 Å for metals) and no surface tensions. The values in a vacuum are on the same structures. There most ions with two or more negative charges don't bind their last electrons, which only the basis holds in.", "water": "With outer waters, a water molecule's chemical potential is the step from (H₂O)₁₂ to (H₂O)₁₃, by the means of about 16 searches of each. Without them, it's that of one molecule in the continuum, at 55.34 mol/L.", "properties": "Charges, spins and Wiberg's bond orders are of ωB97M-V's orbitals in SMD, in intrinsic atomic orbitals that are built on the free atoms' Hartree–Fock orbitals. The frontier levels are that calculation's too, where the lowest empty one is often a diffuse state, and the dipole is about the centre of mass.", "tests": "Of 464 species that were searched again with twice the starts, 13 came out over 14 kJ/mol lower with outer waters, which is 2.5 powers of ten in a constant, and 13 as much higher. The largest fall was 25 kJ/mol. Of 925 searches of outer waters on ions that had several, 1 ended over 25 kJ/mol above their middle one, or the lower of two. Such a stray is left out, but wouldn't be noticed in a complex with a ligand, which nearly always has only one. In 189 reactions with no outer waters, ωB97M-V/def2-QZVPPD was 2.9 kJ/mol from the main method on average (4.2% of their free energies' mean size). In 189 reactions with no outer waters, ωB97M-V by Psi4 was 0.9 kJ/mol from the main method on average (1.3% of their free energies' mean size).", "runs": "The runs below include those on rival forms, whose warnings needn't apply to the forms that are used."}, "results": [{"model": "with 12 outer waters", "equation": "[Zn(H₂O)₆]²⁺ + C₂H₄O₇P₂⁴⁻ ⇌ [Zn(C₂H₄O₇P₂)(H₂O)₄]²⁻ + 2 H₂O", "known_error": "Against 553 binding constants that were measured, or follow from measured constants, ωB97M-V's values with 12 outer waters were 2.5 powers of ten off on average (50% of their mean size), with a mean error of +1.8. The other methods' average misses were: PBE0-D3(BJ) 3.3, r²SCAN-D4 2.9, CCSD(T) 2.5 (on 131). Between like-charged cases that differ only in the ion or the ligand, the 2741 changes were off by 67% of their measured mean size, and 92% of the 1754 of a power of ten or more had the right sign. Within one oxidation state, the 2708 changes were off by 67% of their measured mean size, and 92% of the 1736 of a power of ten or more had the right sign. The check of ωB97M-V, whose marks were 2 powers of ten, 50% and 85%, was missed. For the 172 with a ligand that we class, like this one, as binding by two donors, the mean error was +2.3, with a standard deviation of 1.8. For the 20 with this case's charges, the mean error was +9.3, with a standard deviation of 4.6. For the 45 with this ion, the mean error was +2.7, with a standard deviation of 2.1. For the 5 with this ligand, the mean error was +2.5, with a standard deviation of 1.8.", "scatter": "Independent searches of one solute's outer waters scatter by about 6 kJ/mol, which here is a standard deviation of about 1.3 in the value.", "log₁₀ K of binding": {"ωB97M-V": 16.5, "PBE0-D3(BJ)": 16.9, "r²SCAN-D4": 16.7}, "agreement": "The 3 methods agree in sign, and span 0.4, or 2% of ωB97M-V's value. They share the structures and the model of the water, whose errors aren't in that spread."}, {"model": "with no outer waters", "equation": "[Zn(H₂O)₆]²⁺ + C₂H₄O₇P₂⁴⁻ ⇌ [Zn(C₂H₄O₇P₂)(H₂O)₃]²⁻ + 3 H₂O", "known_error": "Against 553 binding constants that were measured, or follow from measured constants, ωB97M-V's values with no outer waters were 9.3 powers of ten off on average (185% of their mean size), with a mean error of +9.3. The other methods' average misses were: PBE0-D3(BJ) 10.0, r²SCAN-D4 10.1, LC-ωPBE-D3(BJ) 10.4, CCSD(T) 9.1 (on 188). Between like-charged cases that differ only in the ion or the ligand, the 2741 changes were off by 121% of their measured mean size, and 93% of the 1754 of a power of ten or more had the right sign. Within one oxidation state, the 2708 changes were off by 120% of their measured mean size, and 93% of the 1736 of a power of ten or more had the right sign. The check of ωB97M-V, whose marks were 2 powers of ten, 50% and 85%, was missed. For the 172 with a ligand that we class, like this one, as binding by two donors, the mean error was +9.8, with a standard deviation of 4.6. For the 20 with this case's charges, the mean error was +22.1, with a standard deviation of 4.2. For the 45 with this ion, the mean error was +8.0, with a standard deviation of 5.3. For the 5 with this ligand, the mean error was +17.5, with a standard deviation of 4.3.", "log₁₀ K of binding": {"ωB97M-V": 27.8, "PBE0-D3(BJ)": 30.3, "r²SCAN-D4": 29.1, "LC-ωPBE-D3(BJ)": 30.2}, "agreement": "The 4 methods agree in sign, and span 2.5, or 9% of ωB97M-V's value. They share the structures and the model of the water, whose errors aren't in that spread.", "in_another_continuum": {"ωB97M-V in C-PCM": 43.4}}], "free_energy's_parts_kJ_per_mol": {"ωB97M-V energy in a vacuum": -3097.9, "ωB97M-V SMD solvation": 2959.8, "B3LYP-D4 nuclear motion, with spin and symmetry": -20.6, "total with no outer waters": -158.7, "ωB97M-V change to the model with outer waters": 64.8, "total with 12 outer waters": -94.0}, "species": [{"species": "[Zn(H₂O)₆]²⁺", "spin": "singlet", "coordination_number": 6, "shape": "octahedral", "bonds_to_the_centre": [{"donor": "H₂O", "B3LYP-D4_lengths_Å": [2.12, 2.12, 2.121, 2.125, 2.128, 2.128], "ωB97M-V_bond_orders": [0.11, 0.11, 0.11, 0.11, 0.11, 0.11]}], "ωB97M-V_charges_e": {"Zn": 1.58, "H₂O, on average": 0.07}, "most_positive_proton": {"on": "O", "ωB97M-V_charge_e": 0.436, "B3LYP-D4_bond_length_Å": 0.971}, "ωB97M-V_levels_eV": {"highest filled": -12.048, "lowest empty": 0.319}, "ωB97M-V_dipole_D": 6.14, "ωB97M-V_SMD_solvation_energy_kJ_per_mol": -912.2, "B3LYP-D4_zero_point_energy_kJ_per_mol": 382.4, "B3LYP-D4_symmetric_stretch_of_the_bonds_to_the_centre_cm⁻¹": 347, "symmetry_number": 24, "searched": {"relaxations by the learned potential": 264, "constitutions ranked by DFT": 9, "forms that DFT began to relax": 6}, "other_forms": [{"form": "[Zn(H₂O)₅]²⁺", "spin": "singlet", "shape": "trigonal bipyramidal", "donors": {"H₂O": 5}, "free_energy_above_it_with_no_outer_waters_kJ_per_mol": {"ωB97M-V": 15.4, "PBE0-D3(BJ)": 12.4, "r²SCAN-D4": 18.5, "LC-ωPBE-D3(BJ)": 10.0}}], "its_clusters_with_outer_waters": [{"hydrogen_bonds_given_to_the_outer_waters": 12, "hydrogen_bonds_taken_from_them": 5, "ωB97M-V_charge_on_them_e": 0.56, "B3LYP-D4_bonds_to_the_centre_Å": {"H₂O": [2.102, 2.126, 2.15, 2.161, 2.169, 2.171]}, "ωB97M-V_chemical_potential_less_that_with_no_outer_waters_kJ_per_mol": -14.2}, {"hydrogen_bonds_given_to_the_outer_waters": 12, "hydrogen_bonds_taken_from_them": 5, "ωB97M-V_charge_on_them_e": 0.54, "B3LYP-D4_bonds_to_the_centre_Å": {"H₂O": [2.125, 2.137, 2.139, 2.141, 2.162, 2.184]}, "ωB97M-V_chemical_potential_less_that_with_no_outer_waters_kJ_per_mol": -15.3}, {"hydrogen_bonds_given_to_the_outer_waters": 11, "hydrogen_bonds_taken_from_them": 4, "ωB97M-V_charge_on_them_e": 0.56, "B3LYP-D4_bonds_to_the_centre_Å": {"H₂O": [2.119, 2.123, 2.126, 2.138, 2.162, 2.198]}, "ωB97M-V_chemical_potential_less_that_with_no_outer_waters_kJ_per_mol": -17.9}]}, {"species": "C₂H₄O₇P₂⁴⁻", "spin": "singlet", "the_ligands'_movable_protons_are_on": {"alcohol O": 1}, "most_positive_proton": {"on": "O", "ωB97M-V_charge_e": 0.375, "B3LYP-D4_bond_length_Å": 0.977}, "ωB97M-V_most_negative_donor's_charge_e": -1.23, "ωB97M-V_levels_eV": {"highest filled": -8.536, "lowest empty": 1.24}, "ωB97M-V_dipole_D": 9.44, "ωB97M-V_SMD_solvation_energy_kJ_per_mol": -3119.6, "B3LYP-D4_zero_point_energy_kJ_per_mol": 216.3, "symmetry_number": 1, "searched": {"relaxations by the learned potential": 264, "constitutions ranked by DFT": 2, "forms that DFT began to relax": 5}, "its_clusters_with_outer_waters": [{"hydrogen_bonds_given_to_the_outer_waters": 0, "hydrogen_bonds_taken_from_them": 15, "ωB97M-V_charge_on_them_e": -1.2, "ωB97M-V_chemical_potential_less_that_with_no_outer_waters_kJ_per_mol": -110.8}, {"hydrogen_bonds_given_to_the_outer_waters": 0, "hydrogen_bonds_taken_from_them": 14, "ωB97M-V_charge_on_them_e": -1.15, "ωB97M-V_chemical_potential_less_that_with_no_outer_waters_kJ_per_mol": -105.7}, {"hydrogen_bonds_given_to_the_outer_waters": 0, "hydrogen_bonds_taken_from_them": 15, "ωB97M-V_charge_on_them_e": -1.21, "ωB97M-V_chemical_potential_less_that_with_no_outer_waters_kJ_per_mol": -111.9}]}, {"species": "[Zn(C₂H₄O₇P₂)(H₂O)₃]²⁻", "spin": "singlet", "coordination_number": 5, "shape": "distorted trigonal bipyramidal", "opposite_each_other": ["H₂O and H₂O"], "bonds_to_the_centre": [{"donor": "phosphoryl O of C₂H₄O₇P₂", "B3LYP-D4_lengths_Å": [1.993, 1.998], "ωB97M-V_bond_orders": [0.16, 0.16]}, {"donor": "H₂O", "B3LYP-D4_lengths_Å": [2.077, 2.155, 2.155], "ωB97M-V_bond_orders": [0.13, 0.11, 0.11]}], "ωB97M-V_charges_e": {"Zn": 1.56, "C₂H₄O₇P₂": -3.53, "H₂O, on average": -0.01}, "the_ligands'_movable_protons_are_on": {"alcohol O": 1}, "most_positive_proton": {"on": "O", "ωB97M-V_charge_e": 0.438, "B3LYP-D4_bond_length_Å": 0.971}, "ωB97M-V_levels_eV": {"highest filled": -9.203, "lowest empty": 0.558}, "ωB97M-V_dipole_D": 22.45, "ωB97M-V_SMD_solvation_energy_kJ_per_mol": -979.6, "B3LYP-D4_zero_point_energy_kJ_per_mol": 418.5, "symmetry_number": 2, "searched": {"relaxations by the learned potential": 924, "constitutions ranked by DFT": 86, "forms that DFT began to relax": 19}, "other_forms": [{"form": "[Zn(C₂H₅O₇P₂)(OH)(H₂O)]²⁻", "spin": "singlet", "shape": "tetrahedral", "donors": {"phosphoryl O of C₂H₅O₇P₂": 2, "H₂O": 1, "OH": 1}, "the_ligands'_movable_protons_are_on": {"alcohol O": 1, "phosphoryl O": 1}, "free_energy_above_it_with_no_outer_waters_kJ_per_mol": {"ωB97M-V": -15.5, "PBE0-D3(BJ)": -18.5, "r²SCAN-D4": -11.1, "LC-ωPBE-D3(BJ)": -22.3}}, {"form": "[Zn(C₂H₅O₇P₂)(OH)(H₂O)₂]²⁻", "spin": "singlet", "shape": "tetrahedral", "donors": {"phosphoryl O of C₂H₅O₇P₂": 1, "H₂O": 2, "OH": 1}, "the_ligands'_movable_protons_are_on": {"phosphoryl O": 1, "alcohol O": 1}, "free_energy_above_it_with_no_outer_waters_kJ_per_mol": {"ωB97M-V": 11.5, "PBE0-D3(BJ)": 3.3, "r²SCAN-D4": 9.5, "LC-ωPBE-D3(BJ)": 6.4}}], "B3LYP-D4_harmonic_wavenumbers_cm⁻¹": "25 31 84 105 126 146 149 153 181 199 208 225 234 242 258 260 270 274 296 304 319 339 341 360 401 415 427 438 450 477 487 518 529 550 556 585 598 608 634 783 900 917 958 996 1010 1024 1032 1065 1085 1104 1106 1138 1327 1374 1436 1442 1568 1595 1601 2804 2845 3031 3112 3132 3594 3747 3803 3805 3826", "B3LYP-D4_atoms_Å": "Zn 0.000 0.000 0.000; O -0.089 0.844 -1.804; P -1.493 0.874 -2.485; O -1.400 1.382 -3.910; O -2.169 -0.498 -2.360; C -2.506 2.091 -1.496; C -2.194 3.526 -1.938; O -3.897 1.807 -1.782; P -2.296 1.951 0.368; O -1.791 0.522 0.715; O -1.253 2.983 0.810; O -3.699 2.191 0.902; H -2.736 4.254 -1.314; H -2.503 3.667 -2.984; H -1.119 3.745 -1.863; O -0.721 -1.886 -0.753; O 1.479 -1.136 0.913; O 0.969 1.676 0.947; H 1.645 2.070 0.374; H 1.752 -1.934 0.431; H -1.262 -2.352 -0.096; H -4.372 1.966 -0.941; H -1.375 -1.469 -1.414; H 2.296 -0.660 1.134; H 0.177 2.313 0.925", "forms_compared_with_outer_waters": {"about": "Each is from its own search, and as DFT left it. Their free energies are by ωB97M-V and the learned potential's vibrations, and are unsure by about 10 kJ/mol. ", "forms": [{"form": "[Zn(C₂H₄O₇P₂)(H₂O)₄]²⁻", "spin": "singlet", "shape": "octahedral", "donors": {"phosphoryl O of C₂H₄O₇P₂": 2, "H₂O": 4}, "the_ligands'_movable_protons_are_on": {"alcohol O": 1}, "free_energy_kJ_per_mol": 0}, {"form": "[Zn(C₂H₄O₇P₂)(H₂O)₃]²⁻", "spin": "singlet", "shape": "square pyramidal", "donors": {"phosphoryl O of C₂H₄O₇P₂": 2, "H₂O": 3}, "the_ligands'_movable_protons_are_on": {"alcohol O": 1}, "free_energy_kJ_per_mol": 18}, {"form": "[Zn(C₂H₅O₇P₂)(OH)(H₂O)]²⁻", "spin": "singlet", "shape": "tetrahedral", "donors": {"phosphoryl O of C₂H₅O₇P₂": 2, "H₂O": 1, "OH": 1}, "the_ligands'_movable_protons_are_on": {"alcohol O": 1, "phosphoryl O": 1}, "free_energy_kJ_per_mol": 45}]}, "its_clusters_with_outer_waters": [{"its_form_in_this_cluster": {"form": "[Zn(C₂H₄O₇P₂)(H₂O)₄]²⁻", "spin": "singlet", "shape": "octahedral", "donors": {"phosphoryl O of C₂H₄O₇P₂": 2, "H₂O": 4}, "the_ligands'_movable_protons_are_on": {"alcohol O": 1}}, "hydrogen_bonds_given_to_the_outer_waters": 4, "hydrogen_bonds_taken_from_them": 11, "ωB97M-V_charge_on_them_e": -0.53, "B3LYP-D4_bonds_to_the_centre_Å": {"phosphoryl O of C₂H₄O₇P₂": [2.06, 2.068], "H₂O": [2.153, 2.163, 2.171, 2.18]}, "ωB97M-V_chemical_potential_less_that_with_no_outer_waters_kJ_per_mol": -87.6}], "the_first_cluster's_B3LYP-D4_atoms_Å": "Zn 0.000 0.000 0.000; O -0.791 0.861 -1.705; P -2.305 1.071 -1.911; O -2.585 1.510 -3.351; O -3.099 -0.181 -1.515; C -2.758 2.458 -0.776; C -2.195 3.774 -1.319; O -4.200 2.555 -0.737; P -2.160 2.147 0.987; O -1.594 0.717 1.090; O -1.076 3.165 1.329; O -3.454 2.260 1.800; H -2.414 4.598 -0.625; H -2.654 4.002 -2.292; H -1.106 3.716 -1.455; O -1.199 -1.782 -0.373; O 0.899 -0.985 1.690; O 1.128 1.801 0.402; H 1.476 2.167 -0.447; H 1.823 -0.722 1.818; H -1.627 -2.054 0.475; H -4.445 2.508 0.210; H -1.938 -1.337 -0.859; H 0.415 -0.680 2.504; H 0.432 2.432 0.720; O 1.659 -0.788 -1.158; H 1.635 -1.757 -1.196; H 1.575 -0.484 -2.094; O -0.459 2.746 4.021; H -1.390 2.785 4.335; H -0.558 2.929 3.056; O -3.381 -1.967 -3.533; H -3.571 -2.848 -3.180; H -3.288 -1.372 -2.743; O -1.376 -0.496 -4.985; H -1.902 -1.230 -4.612; H -1.745 0.278 -4.508; O 2.127 2.680 -2.025; H 3.095 2.713 -2.022; H 1.899 2.003 -2.693; O -4.768 0.377 -4.491; H -3.974 0.844 -4.124; H -4.547 -0.561 -4.337; O -6.210 1.261 -2.235; H -5.478 1.668 -1.725; H -5.771 0.908 -3.041; O -2.725 -2.293 1.884; H -3.384 -1.611 1.596; H -2.293 -1.905 2.660; O -3.244 2.708 4.444; H -3.503 1.888 4.890; H -3.356 2.519 3.472; O -4.486 -0.415 0.856; H -4.280 0.425 1.313; H -4.034 -0.315 -0.019; O -0.575 2.950 -4.555; H -1.330 2.490 -4.114; H 0.173 2.355 -4.383; O 1.014 0.504 -3.518; H 0.588 0.019 -4.248; H 0.247 0.680 -2.893; O -0.809 -0.035 3.542; H -1.262 0.211 2.693; H -0.541 0.847 3.883"}], "run_times": ["a search by a learned potential (OrbMol-v2, with a cheap continuum), with single points by B3LYP-D4 in C-PCM water in PySCF, 2 runs (3 to 22 atoms): 18 to 226 s each on 8 vCPUs (AMD EPYC).", "relaxation of the likeliest forms by B3LYP-D4 in C-PCM water, in PySCF, 2 runs (15 to 19 atoms): 344 to 412 s each on 8 vCPUs (AMD EPYC).", "a search by a learned potential (OrbMol-v2, with a cheap continuum), with single points and forces by B3LYP-D4 in C-PCM water in PySCF (19 atoms): 164 s on 8 vCPUs (AMD EPYC).", "relaxation of the likeliest forms by B3LYP-D4 in C-PCM water, in PySCF (3 atoms): 17 s on 4 vCPUs (AMD EPYC).", "vibrations by B3LYP-D4 in C-PCM water, in PySCF (3 atoms): 5 s on 4 vCPUs (AMD EPYC).", "def2-TZVPD single points in PySCF, in four functionals in SMD water, and in ωB97M-V also in C-PCM and a vacuum, 6 runs (3 to 19 atoms): 11 to 415 s each on 4 vCPUs (AMD EPYC).", "vibrations by B3LYP-D4 in C-PCM water, in PySCF, 6 runs (15 to 25 atoms): 155 to 1,399 s each on 16 vCPUs (AMD EPYC, Intel Xeon).", "a search of outer waters by a learned potential (OrbMol-v2, with a cheap continuum), 9 runs (51 to 64 atoms): 665 to 1,520 s each on 32 vCPUs (AMD EPYC, Intel Xeon).", "relaxation with outer waters by B3LYP-D4 in C-PCM water, in PySCF, 6 runs (51 to 55 atoms): 706 to 1,481 s each on 16 vCPUs (AMD EPYC).", "vibrations with outer waters by B3LYP-D4 in C-PCM water, in PySCF, 17 runs (51 to 64 atoms): 1,772 to 3,324 s each on 32 vCPUs (AMD EPYC, Intel Xeon).", "def2-TZVPD single points in PySCF, in three functionals in SMD water, 3 runs (55 atoms): 1,024 to 1,275 s each on 16 vCPUs (AMD EPYC, Intel Xeon).", "a search by a learned potential (OrbMol-v2, with a cheap continuum), with single points by B3LYP-D4 in C-PCM water in PySCF, 2 runs (15 to 25 atoms): 89 to 509 s each on 16 vCPUs (AMD EPYC, Intel Xeon).", "def2-TZVPD single points in PySCF, in three functionals in SMD water, 5 runs (51 to 61 atoms): 578 to 1,257 s each on 32 vCPUs (AMD EPYC, Intel Xeon).", "relaxation of the likeliest forms by B3LYP-D4 in C-PCM water, in PySCF, 3 runs (25 to 31 atoms): 622 to 1,363 s each on 16 vCPUs (AMD EPYC).", "a search by a learned potential (OrbMol-v2, with a cheap continuum), with single points and forces by B3LYP-D4 in C-PCM water in PySCF, 2 runs (25 to 31 atoms): 1,033 to 1,579 s each on 16 vCPUs (AMD EPYC).", "def2-TZVPD single points in PySCF, in four functionals in SMD water, and in ωB97M-V also in C-PCM and a vacuum, 9 runs (22 to 28 atoms): 450 to 1,550 s each on 8 vCPUs (AMD EPYC).", "a search for forms with more bound waters by a learned potential (OrbMol-v2, with a cheap continuum), with single points by B3LYP-D4 in C-PCM water in PySCF (28 atoms): 139 s on 8 vCPUs (AMD EPYC).", "relaxation with outer waters by B3LYP-D4 in C-PCM water, in PySCF, 3 runs (58 to 64 atoms): 1,245 to 1,714 s each on 32 vCPUs (AMD EPYC).", "def2-TZVPD single points in PySCF, in three functionals in SMD water (64 atoms): 1,554 s on 60 vCPUs (AMD EPYC)."]}